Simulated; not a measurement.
{"fragment": "CH3CH(CH2)CH3", "formula": "C4H9", "abbreviations": {"CH3CH(CH2)CH3": "isobutyl, C4H9"}, "face": "Al₃Sc(111)", "about": "Part of a network of reactions for the thermal atomic layer deposition of Al3Sc on itself. The slab was cut from the crystal at rev-vdW-DF2's lattice (a = 4.094 Å), and is 7.3 Å thick, with its lowest 50% of atoms held and Al and Sc outermost. In rev-vdW-DF2 it had the lowest surface energy of 9 endings of 5 low-index faces that aren't polar, each in its smallest cell, at chemical potentials midway between those of the film's equilibria with its two neighbouring solids. In rev-vdW-DF2's tests of this slab with Cl, CO and an adatom, a finer k-mesh than the energies' moved an energy of adsorption by up to 0.03 eV (2.3%), a wider cell (where the site was the same) by 0.04 eV (2.8%), and more held layers by 0.11 eV (7.6%), where the percentages are of those energies' mean size.", "method": "Plane-wave PAW DFT. rev-vdW-DF2 made the structures and vibrations, from starts that learned potentials proposed, and r²SCAN+rVV10, optB88-vdW and RPBE are single points on those structures. optB88-vdW is close kin to rev-vdW-DF2, so their agreement shows little, and RPBE has no dispersion, so it binds large fragments too weakly. A star marks what is adsorbed. Each fragment is alone in its cell on a clean face, where a film that grows is crowded and rough. Energies are electronic, with no zero-point energy unless they say so. The slab is Al48Sc16, with its lowest 32 atoms held, in a cell of 1.16 nm² by 25 Å, with a dipole correction. Its k-mesh is 2×2 shifted for structures and 3×3 shifted for energies, which are extrapolated from a Gaussian smearing of 0.2 eV. Each energy had a search for lower electronic states. rev-vdW-DF2's also tested for a magnet, and the other methods have spin only where it found one. Free molecules and solids were relaxed in rev-vdW-DF2 too, in cells and meshes of their own, and each method has one cutoff for them and the slab. Atoms count as bonded within 1.22 times the sum of their covalent radii plus 0.1 Å, and hollows of different stacking aren't told apart. Wavenumbers are with the slab held still, so by the reduced mass the stretch of a bond to one of its atoms is too low, by up to about half where that atom is much the lighter.", "search": "The learned potential PET-MAD relaxed 112 starts, which were made by docking it at random sites. It then tried 64 changes to the lowest. Another learned potential relaxed 144 more starts. DFT relaxed 5 of the proposed structures.", "known_errors": ["Against 9 binding energies of H, O and small molecules on Ru, Rh and Ir, derived from measurements, the mean absolute error was 0.33 eV (29% of the mean size) in rev-vdW-DF2, 0.49 (43%) in r²SCAN+rVV10, 0.33 (29%) in optB88-vdW and 0.29 (25%) in RPBE. In rev-vdW-DF2, all of them were too strong. RPBE's error is mostly that of NH₃ and two alkanes, which it binds too weakly or not at all. In rev-vdW-DF2, 7 differences between them of over 0.2 eV (0.61 on average) were 25% off, and 100% had the right sign. So rev-vdW-DF2 missed our pass mark (0.2 eV and 25%, with differences under 50% off and 85% right in sign). Trends between faces are barely tested. No measured case had a halogen, a precursor or a large ligand, or was on Mo or a compound.", "A random 75 early fragments were searched again, about three times as hard and from another seed. In rev-vdW-DF2 that found a state over 0.1 eV lower (3% of a mean formation energy) in 6 of them, by at most 0.8 eV. The larger ones among them had had about 50 to 65 starts on PET-MAD, where later ones have 112."], "first_starts_that_became_something_else_on_PET-MAD": {"CH3C(CH2)CH3* + H*": 1}, "formation_energy_eV": {"reaction": "4 CH4(g) → CH3CH(CH2)CH3* + 3.5 H2(g)", "rev-vdW-DF2": 2.04, "r²SCAN+rVV10": 2.32, "optB88-vdW": 2.01, "RPBE": 3.38, "range": "1.37 eV, 56% of their mean size (0.31 eV without RPBE)", "signs": "agree"}, "in_rev-vdW-DF2": {"bonded": "C to 1 Al and 1 Sc; C to 1 Sc; H to 1 Sc", "bonds_to_the_slab_Å": {"C1–Al(s)": [2.19], "C1–Sc(s)": [2.56], "C4–Sc(s)": [2.65], "H5–Sc(s)": [2.05]}, "own_bonds_Å": {"C1–C4": 1.54, "C4–H5": 1.14, "C4–C6": 1.53, "C4–C10": 1.53}, "bader_charge_e": -0.74, "bader_charges_e": {"C1": -0.68, "C4": 0.03, "C6": 0.03, "C10": 0.03}, "work_function_eV": {"clean": 4.43, "with_it": 3.99}, "d_band_centre_of_the_bonded_atoms_when_clean_eV": 1.95, "largest_move_of_a_slab_atom_Å": 0.21, "wavenumbers_cm-1": "46 70 85 103 181 236 238 305 373 389 522 598 797 872 928 937 1023 1034 1124 1140 1159 1224 1345 1365 1391 1425 1430 1438 1446 1488 2484 2887 2928 2930 2932 2995 2999 3001 3004", "poses_and_their_eV_above_it_on_the_structures_mesh": [["C to 1 Al and 1 Sc; C to 1 Sc; H to 1 Sc", 0.0], ["C to 1 Al and 1 Sc; H to 1 Sc", 0.04], ["C to 1 Al and 1 Sc; H to 1 Sc", 0.06], ["C to 1 Al and 1 Sc; H to 1 Sc", 0.21]], "structure_Å": "C1 0.00 0.00 1.87; H2 -0.67 -0.84 2.14; H3 0.99 -0.25 2.29; C4 -0.49 1.28 2.58; H5 -0.84 2.12 1.90; C6 0.63 1.94 3.40; H7 1.52 2.13 2.79; H8 0.92 1.28 4.24; H9 0.30 2.90 3.82; C10 -1.72 1.00 3.46; H11 -2.11 1.93 3.89; H12 -1.44 0.32 4.28; H13 -2.52 0.53 2.87; Sc(s) -0.65 1.55 -0.05; Al(s) 0.81 -0.84 0.02"}, "run_times": ["a search for a fragment's poses with the learned potential PET-MAD (77 atoms): 494 s on 16 vCPUs (Intel Xeon).", "relaxations with a learned potential, and not DFT (77 atoms): 11 s on one shared H100.", "rev-vdW-DF2 relaxation of a slab, 6 runs (64 to 77 atoms): 17 to 163 s each on 16 vCPUs (AMD EPYC, Intel Xeon).", "rev-vdW-DF2 single point on a slab, with a search for lower electronic states, 4 runs (64 to 77 atoms): 14 to 305 s each on 16 vCPUs (AMD EPYC).", "r²SCAN+rVV10 single point on a slab, with a search for lower electronic states, 2 runs (64 to 77 atoms): 59 to 123 s each on 16 vCPUs (AMD EPYC).", "optB88-vdW single point on a slab, with a search for lower electronic states, 2 runs (64 to 77 atoms): 23 to 27 s each on 16 vCPUs (AMD EPYC).", "RPBE single point on a slab, with a search for lower electronic states, 2 runs (64 to 77 atoms): 12 to 20 s each on 16 vCPUs (AMD EPYC).", "rev-vdW-DF2 force constants of an adsorbate by finite differences in the DFT code, 3 runs (77 atoms): 207 to 320 s each on 16 vCPUs (AMD EPYC, Intel Xeon)."]}